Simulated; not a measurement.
{"formula": "La2InSbO7", "space_group": "Imma", "property": "electronic permittivity and Born charges", "method": {"name": "HSE06 perturbation theory, with the ions held, on the structure from r²SCAN", "program": "dft", "known_error": "In our tests of HSE06 on 19 crystals without moments, the electronic permittivity was typically 2% from the measured one, and at worst 35% too low."}, "notes": ["The indices and the reflectance, at normal incidence, hold well below the gap and above the vibrations, and the polarisability is by Clausius and Mossotti's relation. A single permittivity is a mean over directions, and the single index and the reflectance follow from the mean electronic permittivity. The principal indices are listed lowest first, and the birefringence is their spread.", "Tensors have x along a and y in the plane of a and b, and a Born tensor is that of the atom at its site's listed position, with a row for each direction of the field. An element's sites are numbered in the structure's order.", "The structure's stability wasn't tested in HSE06.", "The values leave out spin–orbit coupling.", "The remaining notes are on the crystal's structure and ground state.", "The gap in r²SCAN is typically 20 to 30% too narrow, by our tests."], "values": {"electronic_permittivity": 3.96, "refractive_index": 1.99, "principal_refractive_indices": [1.989, 1.991, 1.993], "birefringence": 0.005, "reflectance_below_the_gap": 0.11, "electronic_polarisability_Å3_per_formula_unit": 18.5, "electronic_permittivity_tensor": [[3.96, 0, 0], [0, 3.97, 0], [0, 0, 3.95]], "born_charges_e": [{"site": "La1", "mean": 4.08, "tensor": [[3.88, 0, 0], [0, 4.43, 0.1], [0, 0.13, 3.91]]}, {"site": "La2", "mean": 4.12, "tensor": [[4.24, 0, 0.33], [0, 3.84, 0], [0.33, 0, 4.28]]}, {"site": "In", "mean": 3.49, "tensor": [[3.27, 0, -0.11], [0, 3.64, 0], [-0.29, 0, 3.57]]}, {"site": "Sb", "mean": 4.88, "tensor": [[5.0, 0, 0], [0, 4.93, -0.64], [0, -0.32, 4.71]]}, {"site": "O1", "mean": -2.78, "tensor": [[-2.93, 0, 0], [0, -2.63, 0], [0, 0, -2.78]]}, {"site": "O2", "mean": -2.33, "tensor": [[-1.73, 0, 0], [0, -3.24, 0], [0, 0, -2.01]]}, {"site": "O3", "mean": -2.36, "tensor": [[-2.35, 0, 0], [0, -2.35, 0], [0, 0, -2.36]]}, {"site": "O4", "mean": -2.28, "tensor": [[-2.34, -0.02, -0.36], [-0.07, -2.16, -0.08], [-0.36, -0.07, -2.33]]}]}, "structure": {"cell": {"a": 7.546, "b": 7.673, "c": 10.758}, "sites": [["La", "4a", 0, 0, 0], ["La", "4c", 0.25, 0.25, 0.25], ["In", "4d", 0.25, 0.25, 0.75], ["Sb", "4b", 0, 0, 0.5], ["O", "4e", 0, 0.25, 0.1271], ["O", "4e", 0, 0.25, 0.4366], ["O", "4e", 0, 0.25, 0.8459], ["O", "16j", 0.1932, 0.0311, 0.6232]], "relaxed_in": "r²SCAN", "starting_structure": "a guess, made by putting other elements into another crystal's structure, and relaxing or resizing it with learned potentials"}, "ground_state": {"method": "r²SCAN", "program": "dft", "energy_above_hull_meV_per_atom": 0, "magnetic_order": "none"}, "run_times": {"this_property": ["HSE06 single point (22 atoms, 16 k-points): 24 s on 16 vCPUs (Intel Xeon).", "HSE06 DFPT permittivity and Born charges with their ground state (22 atoms, 16 k-points, further k-points of its own for the field's response): 1.9 min on 16 vCPUs (Intel Xeon).", "Together these used 37 vCPU-minutes."]}}